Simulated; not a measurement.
{"formula": "ThTe2Cl2", "space_group": "C2/m", "property": "electric field gradients and quadrupole couplings", "method": {"name": "r²SCAN+rVV10", "program": "dft", "known_error": "In our tests on 74 crystals, 83 quadrupole couplings of various elements lay typically 10% from the measured ones, and within 25% four times in five, though small ones can be far off."}, "notes": ["The gradients are for atoms at rest. Vzz is the tensor's principal value of largest size. A coupling is the size of eQVzz/h, for the isotope's tabulated quadrupole moment Q (Stone, IAEA, INDC(NDS)-0833, 2021). A site's number counts its element's sites in the structure's order.", "Spin–orbit coupling is left out, which can move the gradients at and beside Th and Te. In our tests it moved some heavy elements' by next to nothing, and Bi's in Bi₂Se₃ by over half.", "We haven't compared a gradient at Th with measurement, so the known error doesn't cover it."], "caution": "Some of these results are doubtful; see the notes after them.", "values": {"sites": {"Th": {"Vzz_1e21_V_per_m2": -6.37, "asymmetry": 0.35, "isotope": "229Th", "quadrupole_coupling_size_MHz": 479, "highest_NQR_line_MHz": 140}, "Te1": {"Vzz_1e21_V_per_m2": 59.9, "asymmetry": 0.31}, "Te2": {"Vzz_1e21_V_per_m2": 61.5, "asymmetry": 0.31}, "Cl": {"Vzz_1e21_V_per_m2": 4.48, "asymmetry": 0.8, "Vzz_axis": "at 44° to its shortest bond (to Th)", "isotope": "35Cl", "quadrupole_coupling_size_MHz": 8.85, "highest_NQR_line_MHz": 4.87}}}, "structure": {"cell": {"a": 7.052, "b": 13.891, "c": 7.117, "beta": 114.04}, "sites": [["Th", "4g", 0, 0.1512, 0], ["Te", "4i", 0.1374, 0, 0.3767], ["Te", "4i", 0.379, 0, 0.1357], ["Cl", "8j", 0.2061, 0.2188, 0.7546]], "relaxed_in": "r²SCAN+rVV10", "starting_structure": "a calculated one, made by putting other elements into a structure from the Materials Project or the Crystallography Open Database and relaxing it with the learned potential PET-OMat"}, "ground_state": {"method": "r²SCAN+rVV10", "program": "dft", "energy_above_hull_meV_per_atom": 44, "magnetic_order": "none"}, "notes_on_the_results": {"notes": ["By Löwdin's projections, Cl's p orbital along the axis of Vzz holds 1.72 electrons, and the two across it 1.82 each on average. These counts move charge from anions to cations, so they compare only between sites with like neighbours, and to about 0.03 electron. In our tests an imbalance of under 0.2 electron followed the gradient poorly.", "At Th, Te1 and Te2, a coarser mesh of k-points may change the gradient by up to a quarter, or by 0.04 × 10²¹ V/m² where it is small.", "The remaining notes are on the crystal's structure and ground state.", "The crystal's strongest bonds, judged by their lengths, formed layers before its relaxation, and now form a three-dimensional network."]}, "run_times": {"this_property": ["r²SCAN+rVV10 single point with electric field gradients, 2 runs (10 atoms): 19 s (648 k-points) and 32 s (1,296 k-points) on 16 vCPUs (AMD EPYC).", "r²SCAN+rVV10 single point (10 atoms, 7×7×7 k-mesh): 26 s on 16 vCPUs (Intel Xeon).", "Together these used 21 vCPU-minutes."]}}